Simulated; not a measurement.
{"series": "Ions by the loss of NO from MCp(CO)2(NO), in the gas", "what_changes": "the central atom, M", "about": "These values are gathered from the members' own records, and the series may have further members that aren't given here. A pair of members is compared in the methods that have both. The methods disagree on it if two put it in opposite orders, each by more than any stated margin, and it's otherwise too close to tell if one is within that margin. Signs are counted likewise. A percentage is null where the mean size is within the margin. Agreement between methods doesn't show that they're right.", "quantities": [{"quantity": "the threshold at 0 K of dissociative attachment, with the electron on what is lost, in eV", "methods_and_checks": ["A threshold is the least energy that an electron has to bring for the parts at rest, with no barrier or resonance calculated, and a negative one means that the step gives out energy. Single points in PySCF, in a triple-zeta basis with diffuse functions (quadruple zeta for CCSD(T)), on ωB97X-D3(BJ) structures, with a shared spin–orbit shift and, unless the value is vertical, zero-point energy. A member may never have been made. Each ion has the lowest form that any start reached. Other isomers weren't searched for, and may lie lower. Thresholds of attachment aren't checked against measurements."], "members": [{"member": "e⁻ + CrCp(CO)2(NO) → CrCp(CO)2 + NO⁻", "note": "The double hybrid lies 1.55 eV outside the other functionals' range for this value. Either side may be wrong, as where one determinant describes a species badly. In the reference determinant of B2GP-PLYP-D3(BJ), CrCp(CO)2 is a mixture of spins (⟨S²⟩ is 4.22, against 3.75 for a pure quartet), which makes B2GP-PLYP-D3(BJ) less sure. Its own record has more doubts.", "ωB97M-V": 2.0, "PBE0-D3(BJ)": 2.25, "r²SCAN-D4": 2.97, "B2GP-PLYP-D3(BJ)": 4.51}, {"member": "e⁻ + MoCp(CO)2(NO) → MoCp(CO)2 + NO⁻", "ωB97M-V": 2.98, "PBE0-D3(BJ)": 3.25, "r²SCAN-D4": 3.49, "B2GP-PLYP-D3(BJ)": 3.95}, {"member": "e⁻ + WCp(CO)2(NO) → WCp(CO)2 + NO⁻", "note": "The methods disagree on the spin of WCp(CO)2: the doublet is lower in r²SCAN-D4 and B2GP-PLYP-D3(BJ), by up to 0.10 eV. The relaxed WCp(CO)2 is taken as the quartet in every method. ωB97M-V lies 0.30 eV outside the other functionals' range for this value, so the main value is unsure. In smaller compounds of transition metals where it did so, CCSD(T) usually lay towards the others. Its own record has more doubts.", "ωB97M-V": 3.64, "PBE0-D3(BJ)": 3.94, "r²SCAN-D4": 4.21, "B2GP-PLYP-D3(BJ)": 4.68}], "agreement": {"margin": 0.05, "all methods": {"on_each_member's_sign": {"agree": 3, "disagree": 0}, "on_each_pair's_order": {"agree": 2, "disagree": 1}}, "PBE0-D3(BJ) against ωB97M-V": {"on_each_member's_sign": {"agree": 3, "disagree": 0}, "on_each_pair's_order": {"agree": 3, "disagree": 0}, "mean_difference": 0.273, "mean_absolute_difference_as_percent_of_the_mean_size": 9.5, "mean_absolute_difference_in_changes_between_members_as_percent_of_their_mean_size": 3.0}, "r²SCAN-D4 against ωB97M-V": {"on_each_member's_sign": {"agree": 3, "disagree": 0}, "on_each_pair's_order": {"agree": 3, "disagree": 0}, "mean_difference": 0.683, "mean_absolute_difference_as_percent_of_the_mean_size": 23.8, "mean_absolute_difference_in_changes_between_members_as_percent_of_their_mean_size": 28.0}, "B2GP-PLYP-D3(BJ) against ωB97M-V": {"on_each_member's_sign": {"agree": 3, "disagree": 0}, "on_each_pair's_order": {"agree": 2, "disagree": 1}, "mean_difference": 1.51, "mean_absolute_difference_as_percent_of_the_mean_size": 52.4, "mean_absolute_difference_in_changes_between_members_as_percent_of_their_mean_size": 93.9}}}, {"quantity": "the threshold at 0 K of dissociative ionisation, in eV", "methods_and_checks": ["A threshold is the least energy that an electron has to bring for the parts at rest, with no barrier or resonance calculated, and a negative one means that the step gives out energy. Single points in PySCF, in a triple-zeta basis with diffuse functions (quadruple zeta for CCSD(T)), on ωB97X-D3(BJ) structures, with a shared spin–orbit shift and, unless the value is vertical, zero-point energy. A member may never have been made. Each ion has the lowest form that any start reached. Other isomers weren't searched for, and may lie lower. The check that follows covers only the members that are marked as within it. On 16 measured thresholds of dissociative ionisation (of halomethanes, three hydrides and three carbonyls), ωB97M-V is off by a mean of 0.25 eV (2.1%), which passes the limit of 3% that was set beforehand, as do its trends."], "members": [{"member": "e⁻ + CrCp(CO)2(NO) → CrCp(CO)2⁺ + NO + 2 e⁻", "note": "ωB97M-V lies 0.59 eV outside the other functionals' range for this value, so the main value is unsure. In smaller compounds of transition metals where it did so, CCSD(T) usually lay towards the others. The double hybrid lies 0.78 eV outside the other functionals' range for this value. Either side may be wrong, as where one determinant describes a species badly.", "ωB97M-V": 8.39, "PBE0-D3(BJ)": 8.98, "r²SCAN-D4": 10.07, "B2GP-PLYP-D3(BJ)": 10.85}, {"member": "e⁻ + MoCp(CO)2(NO) → MoCp(CO)2⁺ + NO + 2 e⁻", "note": "ωB97M-V lies 0.51 eV outside the other functionals' range for this value, so the main value is unsure. In smaller compounds of transition metals where it did so, CCSD(T) usually lay towards the others. The singlet of MoCp(CO)2⁺ lies too close to its triplet to be sure of its spin.", "ωB97M-V": 9.87, "PBE0-D3(BJ)": 10.37, "r²SCAN-D4": 10.8, "B2GP-PLYP-D3(BJ)": 11.05}, {"member": "e⁻ + WCp(CO)2(NO) → WCp(CO)2⁺ + NO + 2 e⁻", "note": "ωB97M-V lies 0.50 eV outside the other functionals' range for this value, so the main value is unsure. In smaller compounds of transition metals where it did so, CCSD(T) usually lay towards the others. The triplet of WCp(CO)2⁺ lies too close to its singlet to be sure of its spin. Its own record has more doubts.", "ωB97M-V": 10.55, "PBE0-D3(BJ)": 11.06, "r²SCAN-D4": 11.47, "B2GP-PLYP-D3(BJ)": 11.51}], "agreement": {"margin": 0.05, "all methods": {"on_each_member's_sign": {"agree": 3, "disagree": 0}, "on_each_pair's_order": {"agree": 3, "disagree": 0}}, "PBE0-D3(BJ) against ωB97M-V": {"on_each_member's_sign": {"agree": 3, "disagree": 0}, "on_each_pair's_order": {"agree": 3, "disagree": 0}, "mean_difference": 0.533, "mean_absolute_difference_as_percent_of_the_mean_size": 5.6, "mean_absolute_difference_in_changes_between_members_as_percent_of_their_mean_size": 4.2}, "r²SCAN-D4 against ωB97M-V": {"on_each_member's_sign": {"agree": 3, "disagree": 0}, "on_each_pair's_order": {"agree": 3, "disagree": 0}, "mean_difference": 1.18, "mean_absolute_difference_as_percent_of_the_mean_size": 12.3, "mean_absolute_difference_in_changes_between_members_as_percent_of_their_mean_size": 35.2}, "B2GP-PLYP-D3(BJ) against ωB97M-V": {"on_each_member's_sign": {"agree": 3, "disagree": 0}, "on_each_pair's_order": {"agree": 3, "disagree": 0}, "mean_difference": 1.53, "mean_absolute_difference_as_percent_of_the_mean_size": 16.0, "mean_absolute_difference_in_changes_between_members_as_percent_of_their_mean_size": 69.4}}}, {"quantity": "the threshold at 0 K of dissociative attachment, with the electron on what remains, in eV", "methods_and_checks": ["A threshold is the least energy that an electron has to bring for the parts at rest, with no barrier or resonance calculated, and a negative one means that the step gives out energy. Single points in PySCF, in a triple-zeta basis with diffuse functions (quadruple zeta for CCSD(T)), on ωB97X-D3(BJ) structures, with a shared spin–orbit shift and, unless the value is vertical, zero-point energy. A member may never have been made. Each ion has the lowest form that any start reached. Other isomers weren't searched for, and may lie lower. Thresholds of attachment aren't checked against measurements."], "members": [{"member": "e⁻ + CrCp(CO)2(NO) → CrCp(CO)2⁻ + NO", "note": "The methods disagree on the spin of CrCp(CO)2⁻: the singlet is lower in B2GP-PLYP-D3(BJ), by up to 0.54 eV. The relaxed CrCp(CO)2⁻ is taken as the triplet in every method. The double hybrid lies 1.63 eV outside the other functionals' range for this value. Either side may be wrong, as where one determinant describes a species badly. Its own record has more doubts.", "ωB97M-V": 1.17, "PBE0-D3(BJ)": 1.38, "r²SCAN-D4": 1.97, "B2GP-PLYP-D3(BJ)": 3.6}, {"member": "e⁻ + MoCp(CO)2(NO) → MoCp(CO)2⁻ + NO", "ωB97M-V": 1.63, "PBE0-D3(BJ)": 1.87, "r²SCAN-D4": 2.14, "B2GP-PLYP-D3(BJ)": 2.15}, {"member": "e⁻ + WCp(CO)2(NO) → WCp(CO)2⁻ + NO", "note": "The methods disagree on the spin of WCp(CO)2⁻: the singlet is lower in B2GP-PLYP-D3(BJ), by up to 0.20 eV. The relaxed WCp(CO)2⁻ is taken as the triplet in every method. ", "ωB97M-V": 2.28, "PBE0-D3(BJ)": 2.49, "r²SCAN-D4": 2.69, "B2GP-PLYP-D3(BJ)": 2.91}], "agreement": {"margin": 0.05, "all methods": {"on_each_member's_sign": {"agree": 3, "disagree": 0}, "on_each_pair's_order": {"agree": 1, "disagree": 2}}, "PBE0-D3(BJ) against ωB97M-V": {"on_each_member's_sign": {"agree": 3, "disagree": 0}, "on_each_pair's_order": {"agree": 3, "disagree": 0}, "mean_difference": 0.22, "mean_absolute_difference_as_percent_of_the_mean_size": 13.0, "mean_absolute_difference_in_changes_between_members_as_percent_of_their_mean_size": 2.7}, "r²SCAN-D4 against ωB97M-V": {"on_each_member's_sign": {"agree": 3, "disagree": 0}, "on_each_pair's_order": {"agree": 3, "disagree": 0}, "mean_difference": 0.573, "mean_absolute_difference_as_percent_of_the_mean_size": 33.9, "mean_absolute_difference_in_changes_between_members_as_percent_of_their_mean_size": 35.1}, "B2GP-PLYP-D3(BJ) against ωB97M-V": {"on_each_member's_sign": {"agree": 3, "disagree": 0}, "on_each_pair's_order": {"agree": 1, "disagree": 2}, "mean_difference": 1.19, "mean_absolute_difference_as_percent_of_the_mean_size": 70.5, "mean_absolute_difference_in_changes_between_members_as_percent_of_their_mean_size": 172.1}}}]}